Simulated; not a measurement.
{"series": "Pt on Y's site in different crystals", "what_changes": "the host, in order of its band gap", "about": "These values are gathered from the members' own records, and the series may have further members that aren't given here. A pair of members is compared in the methods that have both. The methods disagree on it if two put it in opposite orders, each by more than any stated margin, and it's otherwise too close to tell if one is within that margin. Signs are counted likewise. A percentage is null where the mean size is within the margin. Agreement between methods doesn't show that they're right.", "quantities": [{"quantity": "the donor level, at which it stops being positive, in eV below the conduction-band bottom", "methods_and_checks": ["Each member is one guest atom in a supercell at one k-point, corrected for the cell's size, and usually by a larger cell in r²SCAN, which in narrow gaps has four. With VASP its structures were searched for in PBEsol and relaxed in r²SCAN, with rVV10 where that is named. The hybrids HSE06 and DD-RSH-CAM, in our DFT code, start mainly from those and from each other's, and r²SCAN's levels are set against HSE06's band edges, so the three aren't independent. Spin–orbit coupling is left out. Where an element has several sites, members may be on different ones. A value that isn't settled is left out, and the members' own records have further doubts. On 104 measured levels r²SCAN was 14% of the gap off on average, which passed our mark. It missed on 3d metals on a site and in Ge. On 105 measured levels HSE06 was 13% of the gap off on average, which passed our mark. It missed on 3d metals on a site, on interstitials and in Ge. On 98 measured levels DD-RSH-CAM was 16% of the gap off on average, which passed our mark. It missed on 3d metals on a site, on interstitials, in Ge, on single acceptors, on interstitial hydrogen and on 3d metals. The tests of the method as it's run here weren't blind: the calculation, and our rules for which values count, were refined after results on those cases had been seen, though nothing was fitted to them. In earlier blind tests against measurement, all three passed our mark on hydrogen and missed it on single donors, and r²SCAN passed it on 3d metals and missed it on single acceptors. A level in the gap is never negative, so the tally of signs says nothing here."], "members": [{"member": "YAl3N4 (Cm)", "r²SCAN": 2.15, "HSE06": 2.31, "DD-RSH-CAM": 2.49}, {"member": "Y2O3 (Ia-3)", "r²SCAN": 3.06, "HSE06": 3.12, "DD-RSH-CAM": 3.84}, {"member": "YOF (R-3m)", "r²SCAN": 4.95, "HSE06": 5.06, "DD-RSH-CAM": 6.03}], "agreement": {"margin": 0.05, "all methods": {"on_each_member's_sign": {"agree": 3, "disagree": 0}, "on_each_pair's_order": {"agree": 3, "disagree": 0}}, "HSE06 against r²SCAN": {"on_each_member's_sign": {"agree": 3, "disagree": 0}, "on_each_pair's_order": {"agree": 3, "disagree": 0}, "mean_difference": 0.11, "mean_absolute_difference_as_percent_of_the_mean_size": 3.2, "mean_absolute_difference_in_changes_between_members_as_percent_of_their_mean_size": 3.6}, "DD-RSH-CAM against r²SCAN": {"on_each_member's_sign": {"agree": 3, "disagree": 0}, "on_each_pair's_order": {"agree": 3, "disagree": 0}, "mean_difference": 0.733, "mean_absolute_difference_as_percent_of_the_mean_size": 21.7, "mean_absolute_difference_in_changes_between_members_as_percent_of_their_mean_size": 26.4}}}, {"quantity": "the acceptor level, at which it turns negative, in eV above the valence-band top", "methods_and_checks": ["Each member is one guest atom in a supercell at one k-point, corrected for the cell's size, and usually by a larger cell in r²SCAN, which in narrow gaps has four. With VASP its structures were searched for in PBEsol and relaxed in r²SCAN, with rVV10 where that is named. The hybrids HSE06 and DD-RSH-CAM, in our DFT code, start mainly from those and from each other's, and r²SCAN's levels are set against HSE06's band edges, so the three aren't independent. Spin–orbit coupling is left out. Where an element has several sites, members may be on different ones. A value that isn't settled is left out, and the members' own records have further doubts. On 104 measured levels r²SCAN was 14% of the gap off on average, which passed our mark. It missed on 3d metals on a site and in Ge. On 105 measured levels HSE06 was 13% of the gap off on average, which passed our mark. It missed on 3d metals on a site, on interstitials and in Ge. On 98 measured levels DD-RSH-CAM was 16% of the gap off on average, which passed our mark. It missed on 3d metals on a site, on interstitials, in Ge, on single acceptors, on interstitial hydrogen and on 3d metals. The tests of the method as it's run here weren't blind: the calculation, and our rules for which values count, were refined after results on those cases had been seen, though nothing was fitted to them. In earlier blind tests against measurement, all three passed our mark on hydrogen and missed it on single donors, and r²SCAN passed it on 3d metals and missed it on single acceptors. A level in the gap is never negative, so the tally of signs says nothing here."], "members": [{"member": "YAl3N4 (Cm)", "r²SCAN": 2.19, "HSE06": 2.03, "DD-RSH-CAM": 2.49}, {"member": "Y2O3 (Ia-3)", "r²SCAN": 2.64, "HSE06": 2.53, "DD-RSH-CAM": 3.51}, {"member": "YOF (R-3m)", "r²SCAN": 2.07, "HSE06": 1.97, "DD-RSH-CAM": 3.08}], "agreement": {"margin": 0.05, "all methods": {"on_each_member's_sign": {"agree": 3, "disagree": 0}, "on_each_pair's_order": {"agree": 2, "disagree": 1}}, "HSE06 against r²SCAN": {"on_each_member's_sign": {"agree": 3, "disagree": 0}, "on_each_pair's_order": {"agree": 3, "disagree": 0}, "mean_difference": -0.123, "mean_absolute_difference_as_percent_of_the_mean_size": 5.4, "mean_absolute_difference_in_changes_between_members_as_percent_of_their_mean_size": 10.5}, "DD-RSH-CAM against r²SCAN": {"on_each_member's_sign": {"agree": 3, "disagree": 0}, "on_each_pair's_order": {"agree": 2, "disagree": 1}, "mean_difference": 0.727, "mean_absolute_difference_as_percent_of_the_mean_size": 31.6, "mean_absolute_difference_in_changes_between_members_as_percent_of_their_mean_size": 124.6}}}, {"quantity": "formation energy from the elements at 0 K, with the Fermi level in mid-gap, in eV", "methods_and_checks": ["The guest comes from its element at 0 K, and any atom that it replaces returns to its own, so no compound limits their chemical potentials. The Fermi level is in the middle of HSE06's gap, and each method has its own lowest charge there. The elements have r²SCAN's structures and magnetic orders in each method, but for weak moments and moves worth under 0.05 eV, and any change that r²SCAN found in a larger supercell is added in each. Unless it's noted otherwise, the r²SCAN and rev-vdW-DF2 values are VASP's, shifted by our DFT code's difference from it on single points in r²SCAN. The HSE06 value comes from the same code and supercells as its levels, with no dispersion forces. The rev-vdW-DF2 value comes from single points in VASP on r²SCAN's structures and spins, at each charge within 0.5 eV of the lowest in r²SCAN. HSE06's and rev-vdW-DF2's formation energies haven't been checked against measurements."], "members": [{"member": "YAl3N4 (Cm)", "note": "HSE06's value rests on elemental Pt and Y, and a hybrid is poorly suited to a metal with partly filled d bands.", "r²SCAN": 5.41, "HSE06": 5.4, "rev-vdW-DF2": 5.18}, {"member": "Y2O3 (Ia-3)", "note": "HSE06's value rests on elemental Pt and Y, and a hybrid is poorly suited to a metal with partly filled d bands.", "r²SCAN": 9.81, "HSE06": 9.53, "rev-vdW-DF2": 9.49}, {"member": "YOF (R-3m)", "note": "HSE06's value rests on elemental Pt and Y, and a hybrid is poorly suited to a metal with partly filled d bands.", "r²SCAN": 9.93, "HSE06": 9.53, "rev-vdW-DF2": 9.67}], "agreement": {"margin": 0.1, "all methods": {"on_each_member's_sign": {"agree": 3, "disagree": 0}, "on_each_pair's_order": {"agree": 2, "disagree": 0, "too_close_to_tell": 1}}, "HSE06 against r²SCAN": {"on_each_member's_sign": {"agree": 3, "disagree": 0}, "on_each_pair's_order": {"agree": 2, "disagree": 0, "too_close_to_tell": 1}, "mean_difference": -0.23, "mean_absolute_difference_as_percent_of_the_mean_size": 2.7, "mean_absolute_difference_in_changes_between_members_as_percent_of_their_mean_size": 8.6}, "rev-vdW-DF2 against r²SCAN": {"on_each_member's_sign": {"agree": 3, "disagree": 0}, "on_each_pair's_order": {"agree": 3, "disagree": 0}, "mean_difference": -0.27, "mean_absolute_difference_as_percent_of_the_mean_size": 3.2, "mean_absolute_difference_in_changes_between_members_as_percent_of_their_mean_size": 2.0}}}]}